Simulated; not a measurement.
{"formula": "RbPuV2O8", "space_group": "C2/m", "property": "magnetic ground state among collinear orders", "method": {"name": "r²SCAN", "program": "dft", "known_error": "On compounds of Ce, Yb and the actinides in our tests, it told rightly whether a magnet has a net moment or is an antiferromagnet in 29 of 41, and gave moments to 30 of 43 that have no magnetic order."}, "notes": ["The moments are spins alone, and a site's is that within a sphere whose radius is about 0.4 of its atom's shortest bond.", "A label such as O1 counts that element's sites, in the structure's order.", "A partly filled 5f shell has several states in r²SCAN, and a calculation can end in one that is up to 0.1 eV per atom above the lowest, with another gap and another ranking of the magnetic orders.", "The moments on plutonium are the spins alone, without the orbital moment, which opposes the spin and is usually as large or larger. The real moments on plutonium, and their order, may be quite different, or they may vanish.", "r²SCAN puts the filled 5f levels of plutonium too high and the empty ones too low, so the real gap may be much wider than r²SCAN's, as it was by 1.5 to 2 eV in our tests of three dioxides."], "caution": "Some of these results are doubtful; see the notes after them.", "values": {"magnetic_order": "ferromagnetic", "kind_of_order_is_decided_in_this_method": false, "net_moment_μB_per_formula_unit": 3.0, "magnetisation_T": 0.16, "site_moments_μB": {"Pu": 2.7, "O1": -0.03}, "list_of_orders": [{"order": "spins opposed in half of the Pu–Pu pairs at 5.46 Å and none at 8.21 Å", "energy_meV_per_magnetic_atom": -111}, {"order": "spins opposed in none of the Pu–Pu pairs at 5.46 Å and all at 8.21 Å", "energy_meV_per_magnetic_atom": 0.0}, {"order": "parallel spins", "energy_meV_per_magnetic_atom": 0}, {"order": "spins opposed in half of the Pu–Pu pairs at 5.46 Å and all at 8.21 Å", "energy_meV_per_magnetic_atom": 1.7}, {"order": "spins opposed in all of the Pu–Pu pairs at 5.46 Å and none at 8.21 Å", "energy_meV_per_magnetic_atom": 2.8}]}, "structure": {"cell": {"a": 9.222, "b": 5.848, "c": 8.214, "beta": 93.53}, "sites": [["Rb", "2a", 0, 0, 0], ["Pu", "2c", 0, 0, 0.5], ["V", "4i", 0.3693, 0, 0.709], ["O", "4i", 0.2257, 0, 0.5627], ["O", "4i", 0.3134, 0, 0.8913], ["O", "8j", 0.0272, 0.2519, 0.3173]], "relaxed_in": "r²SCAN", "starting_structure": "a calculated one from the Alexandria database"}, "ground_state": {"method": "r²SCAN", "program": "dft", "energy_above_hull_meV_per_atom": 31}, "notes_on_the_results": {"notes": ["By their coarse meshes of k-points, the list's energies can be several meV off.", "The magnetic order is undecided, since the states that were compared may fill their orbitals differently. The values are for the one that ends lowest.", "This is the lowest state found from seven collinear starts. The list's distances and energies, per Pu, are from rougher runs with fewer k-points, on the structure relaxed from parallel spins. With the two compared states relaxed and with the full k-points, the best other state lies 1.9 meV per Pu higher. The list leaves out further states, from +115 up.", "The rougher runs and the final ones disagree by far more than their k-points explain, so they probably reached different fillings of the orbitals. So the differences from parallel spins in the list aren't couplings of the spins, and the order is in doubt.", "Its bands and formation energy have no values with spin–orbit coupling, since the further runs for that didn't find the crystal's gap again, even without the coupling.", "The sizes of their spin moments in μB with the coupling, and in brackets without it, are: Pu 2.60 (2.78), net 2.85 (3.00) per formula unit."]}}